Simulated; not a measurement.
{"material": "amorphous SiO₂/largely crystalline HfO₂ with an oxide layer of 75% Ge and 25% Zr", "family": "dipole layers between amorphous silica and largely crystalline hafnia", "design": {"dopant": "Zr", "codopant": "Ge", "share": 75}, "added_cations_1e14_per_cm2": {"Ge": 5.44, "Zr": 1.81}, "method": "Learned potentials made this structure. NEP89 quenched the two films, and PET-MAD relaxed them, and then, with every mass set to 25 u, melted the middle of the stack at 5000 K, held it at 3200 K for 4.5 ps, cooled it to 1400 K in 9 ps and then to 100 K, and relaxed it. r²SCAN at 500 eV (PAW, Γ point, dipole correction) then relaxed it for up to 12 steps, towards 0.12 eV/Å. Atoms tagged 0 stayed where the potentials put them, and those tagged 2 moved as one body. The undoped stacks' and crystalline oxides' values were calculated beforehand in the DFT code, with the same PAW files. A threshold shift is the vacuum step of a blank, which is the same stack with a layer of HfO₂, less this stack's.", "check_against_measurements": "This method missed its check: for six elements, differences between mean shifts were 0.32 V off, where 0.25 was allowed and predicting no change gives 0.44. That supports a large change's direction, and not its size. The other quantities are unchecked. No measured shift was compared for Ge. No measured shift was compared for Zr.", "limits": "There is no silicon channel, gate metal or fixed charge, and the layer was put at the interface by hand. The potentials have no explicit long-range electrostatics. PET-MAD's energies favour large dipoles more than r²SCAN's do, so it probably exaggerates differences between layers. The slab's free faces can set its gap. The melt's height is fixed by an assumed volume for each oxide, which the added thickness mostly repeats.", "note": "This is one small glass. Its step scatters from glass to glass by 0.6 to 1.2 V, depending on the layer, so only the mean of many is a prediction. A state's shares are as the DFT code divides it among the atoms, and another division would give other shares.", "zero_of_the_shifts": "The blank only adds HfO₂ to HfO₂, which should shift nothing, yet its vacuum step lies 0.26 ± 0.05 V from that of the stack with no layer, for an unknown cause. So the zero of these shifts is unsure by about that much, and those from the blank were mostly more negative than the measured ones. This layer's mean shift is negative from the blank and positive from the stack with no layer, so the calculation doesn't show which way it moves a threshold.", "threshold_shift_of_all_cells_V": {"mean": -0.076, "standard_error": 0.07, "cells": 124, "mean_from_the_stack_with_no_layer": 0.179}, "r2SCAN": {"vacuum_step_hafnia_less_silica_eV": -1.406, "slab_gap_eV": 4.067, "highest_filled_state_shares": {"O": 0.94, "Si": 0.0, "Hf": 0.02, "Zr": 0.02, "Ge": 0.01}, "lowest_empty_state_shares": {"O": 0.41, "Si": 0.01, "Hf": 0.08, "Zr": 0.34, "Ge": 0.16}, "threshold_shift_V": -0.416, "largest_force_left_eV_per_angstrom": 0.34, "dopants": {"Ge": {"effective_coordination_number": 4.31, "oxygen_bond_angstrom": 1.787, "share_of_its_oxygens_on_Si": 0.36, "share_of_its_oxygens_on_Hf": 0.36}, "Zr": {"effective_coordination_number": 4.56, "oxygen_bond_angstrom": 2.037, "share_of_its_oxygens_on_Si": 0.4, "share_of_its_oxygens_on_Hf": 0.3}}, "Si_O_Si_bridges": 42, "oxygens_on_one_Si": 12, "O_O_bonds": 0}, "structure_from_the_learned_potentials": {"cell_angstrom": [10.5, 10.5, 29.0], "elements": "O O Si O O O O O O Si Si Si Si O O Si O Si O O O Si Si O O Si O O Si O O O O Si O Si Si O O Si O O O O O O O O Si O O O Si O O O O Si Si Si Si O Si Si O O O O O Si O O Hf O O Hf O Hf Hf O O O Hf Hf O O Hf O Hf O Hf O O O Hf O Hf O O O O O Hf O O O O O O O O O O O O O O O O Hf O O Hf Hf O O O Hf O O Hf Hf O O O Hf O O Hf Hf O Hf Hf Hf Zr O O O O O O O Ge O O Ge O O Ge Zr O Ge Ge O O Ge O O", "tags": "110010010100100011101110111010101001111001101001011001010110000100111010212121212121211122222212111112212222111211112111111211222211222212212122111111111111111111111111", "positions_angstrom": [[7.757, 3.7, 10.627], [4.04, 8.348, 9.781], [0.344, 5.976, 6.15], [9.718, 9.804, 5.338], [5.155, 2.862, 10.631], [4.152, 6.838, 7.836], [7.251, 0.693, 5.222], [7.674, 6.182, 11.672], [0.529, 8.757, 7.457], [4.918, 3.053, 12.239], [0.458, 9.596, 8.829], [3.5, 6.407, 6.41], [7.456, 8.849, 15.148], [6.832, 5.11, 6.7], [0.654, 3.058, 7.881], [5.507, 4.121, 6.568], [6.998, 10.149, 9.697], [8.33, 10.015, 10.614], [8.033, 5.74, 9.06], [6.113, 8.684, 7.842], [1.861, 2.465, 10.218], [4.818, 4.074, 9.577], [7.305, 5.237, 10.406], [4.323, 5.068, 5.953], [8.297, 0.946, 11.357], [10.281, 7.607, 14.587], [9.068, 8.616, 14.819], [5.189, 3.599, 8.076], [0.611, 2.125, 9.223], [5.562, 2.706, 5.696], [5.552, 8.187, 11.741], [8.28, 10.356, 7.426], [6.053, 4.098, 12.905], [6.818, 10.139, 8.109], [4.544, 0.043, 5.306], [2.374, 3.825, 10.975], [1.36, 6.115, 12.514], [5.1, 1.713, 13.079], [10.236, 6.478, 15.809], [5.759, 1.071, 5.86], [3.595, 9.379, 7.457], [2.207, 7.09, 11.507], [5.728, 5.32, 10.076], [9.48, 6.137, 7.079], [1.169, 4.78, 11.559], [8.721, 3.647, 7.43], [3.735, 7.748, 5.448], [1.546, 9.021, 9.83], [0.486, 8.895, 5.823], [9.902, 2.461, 10.269], [9.576, 9.553, 9.704], [1.92, 6.02, 6.627], [4.563, 8.34, 8.261], [8.283, 4.798, 14.599], [1.916, 9.595, 5.378], [3.277, 4.536, 9.811], [0.292, 7.362, 5.253], [2.72, 8.434, 10.715], [7.345, 3.68, 13.85], [8.717, 0.44, 5.954], [3.476, 9.358, 5.828], [0.119, 4.393, 5.671], [10.071, 3.192, 6.665], [8.628, 2.516, 11.3], [9.642, 1.796, 5.953], [0.574, 0.648, 8.453], [2.958, 9.533, 16.2], [3.355, 3.56, 12.269], [3.701, 7.484, 13.812], [8.234, 5.179, 7.567], [8.261, 8.917, 11.788], [5.866, 0.78, 7.456], [6.724, 5.84, 22.251], [4.774, 5.588, 18.221], [4.975, 6.953, 21.96], [6.485, 6.995, 17.981], [6.722, 4.467, 23.723], [5.136, 4.233, 19.666], [1.476, 3.176, 23.351], [1.171, 8.257, 17.837], [3.226, 4.467, 23.722], [10.273, 3.039, 19.824], [8.475, 8.426, 23.347], [3.341, 1.559, 18.124], [1.478, 9.682, 21.764], [4.736, 8.101, 18.048], [8.549, 4.124, 19.563], [0.274, 3.869, 15.755], [3.224, 5.84, 22.248], [3.224, 9.717, 23.723], [10.225, 0.593, 22.247], [10.225, 4.47, 23.724], [3.225, 2.026, 23.778], [6.725, 7.276, 23.776], [1.46, 9.467, 19.751], [1.476, 4.431, 21.767], [10.26, 6.808, 18.448], [9.114, 5.121, 17.718], [6.892, 8.219, 16.49], [5.522, 3.042, 17.82], [5.124, 0.425, 18.24], [8.473, 4.431, 21.768], [8.475, 3.176, 23.35], [10.212, 5.568, 20.052], [10.225, 2.028, 23.775], [3.224, 7.276, 23.773], [4.975, 1.705, 21.96], [10.225, 7.279, 23.775], [4.552, 9.835, 14.226], [3.083, 8.259, 19.887], [3.929, 4.224, 15.8], [8.473, 9.681, 21.763], [10.28, 8.266, 19.95], [10.342, 0.368, 20.016], [6.721, 0.251, 20.204], [3.243, 0.338, 20.112], [8.474, 6.956, 21.959], [3.138, 5.546, 20.129], [6.866, 5.518, 19.852], [6.877, 1.47, 18.607], [6.582, 8.28, 19.746], [6.817, 2.965, 19.985], [10.22, 1.476, 18.273], [6.724, 0.59, 22.25], [3.436, 3.062, 19.542], [1.494, 2.661, 18.006], [10.224, 9.719, 23.716], [1.476, 8.426, 23.347], [4.974, 9.678, 21.766], [1.476, 1.708, 21.96], [8.393, 9.215, 19.693], [1.551, 4.054, 19.577], [4.976, 4.429, 21.765], [6.726, 2.026, 23.776], [6.725, 9.717, 23.722], [4.975, 8.424, 23.349], [1.79, 0.183, 18.136], [8.474, 1.707, 21.959], [3.224, 0.591, 22.251], [3.201, 6.818, 18.458], [1.474, 6.956, 21.958], [4.897, 9.455, 19.641], [10.224, 5.842, 22.251], [4.976, 3.175, 23.349], [5.313, 0.994, 14.919], [8.426, 2.874, 12.917], [2.9, 6.733, 16.321], [1.121, 8.499, 14.985], [1.532, 5.459, 18.013], [6.656, 5.413, 16.592], [6.512, 2.977, 15.165], [10.445, 0.305, 16.498], [7.134, 7.716, 12.298], [8.402, 0.124, 18.283], [8.49, 7.61, 18.332], [1.243, 9.698, 16.652], [3.911, 1.573, 16.2], [0.031, 6.954, 13.104], [5.573, 4.1, 16.382], [2.062, 4.885, 15.777], [1.943, 5.564, 13.936], [9.376, 4.868, 15.972], [2.945, 8.088, 15.228], [6.824, 7.846, 13.994], [7.042, 10.416, 15.095], [4.402, 8.821, 12.87], [8.518, 2.63, 18.032], [3.118, 9.482, 11.892]]}, "structure_after_r2SCAN": {"cell_angstrom": [10.5, 10.5, 29.0], "elements": "O O Si O O O O O O Si Si Si Si O O Si O Si O O O Si Si O O Si O O Si O O O O Si O Si Si O O Si O O O O O O O O Si O O O Si O O O O Si Si Si Si O Si Si O O O O O Si O O Hf O O Hf O Hf Hf O O O Hf Hf O O Hf O Hf O Hf O O O Hf O Hf O O O O O Hf O O O O O O O O O O O O O O O O Hf O O Hf Hf O O O Hf O O Hf Hf O O O Hf O O Hf Hf O Hf Hf Hf Zr O O O O O O O Ge O O Ge O O Ge Zr O Ge Ge O O Ge O O", "tags": "110010010100100011101110111010101001111001101001011001010110000100111010212121212121211122222212111112212222111211112111111211222211222212212122111111111111111111111111", "positions_angstrom": [[7.888, 3.603, 10.517], [4.029, 8.34, 9.78], [0.344, 5.976, 6.15], [9.718, 9.804, 5.338], [5.333, 2.775, 10.583], [4.152, 6.838, 7.836], [7.251, 0.693, 5.222], [7.964, 6.036, 11.653], [0.529, 8.757, 7.457], [5.192, 2.896, 12.212], [0.458, 9.596, 8.829], [3.5, 6.407, 6.41], [7.929, 8.545, 15.13], [6.832, 5.11, 6.7], [0.654, 3.058, 7.881], [5.507, 4.121, 6.568], [6.991, 10.125, 9.698], [8.368, 9.945, 10.543], [8.088, 5.736, 9.054], [6.113, 8.684, 7.842], [2.074, 2.336, 10.134], [4.949, 4.028, 9.609], [7.45, 5.151, 10.406], [4.323, 5.068, 5.953], [8.478, 0.904, 11.18], [10.58, 7.29, 14.598], [9.521, 8.467, 14.712], [5.189, 3.599, 8.076], [0.752, 2.11, 9.193], [5.562, 2.706, 5.696], [5.902, 7.964, 11.473], [8.28, 10.356, 7.426], [6.311, 3.982, 12.85], [6.818, 10.139, 8.109], [4.544, 0.043, 5.306], [2.589, 3.614, 11.031], [1.564, 5.922, 12.518], [5.51, 1.548, 12.966], [10.431, 6.232, 15.848], [5.759, 1.071, 5.86], [3.595, 9.379, 7.457], [2.21, 6.975, 11.444], [5.864, 5.253, 10.131], [9.48, 6.137, 7.079], [1.403, 4.527, 11.692], [8.721, 3.647, 7.43], [3.735, 7.748, 5.448], [1.538, 9.069, 9.898], [0.486, 8.895, 5.823], [10.138, 2.521, 10.284], [9.54, 9.438, 9.573], [1.92, 6.02, 6.627], [4.563, 8.34, 8.261], [8.662, 4.662, 14.383], [1.916, 9.595, 5.378], [3.424, 4.476, 9.932], [0.292, 7.362, 5.253], [2.711, 8.369, 10.725], [7.662, 3.563, 13.717], [8.717, 0.44, 5.954], [3.476, 9.358, 5.828], [0.119, 4.393, 5.671], [10.071, 3.192, 6.665], [8.809, 2.46, 11.186], [9.642, 1.796, 5.953], [0.574, 0.648, 8.453], [3.67, 8.799, 15.704], [3.579, 3.286, 12.312], [4.283, 7.122, 13.435], [8.234, 5.179, 7.567], [8.439, 8.904, 11.764], [5.866, 0.78, 7.456], [7.563, 5.327, 22.045], [5.557, 4.944, 17.816], [5.814, 6.441, 21.754], [7.326, 6.478, 17.939], [7.562, 3.954, 23.517], [5.899, 3.692, 19.473], [2.316, 2.664, 23.145], [2.012, 7.704, 17.658], [4.065, 3.955, 23.516], [11.047, 2.515, 19.638], [9.314, 7.914, 23.141], [4.135, 1.068, 17.966], [2.317, 9.169, 21.558], [5.555, 7.494, 17.943], [9.333, 3.579, 19.396], [0.641, 3.703, 15.564], [4.063, 5.327, 22.042], [4.064, 9.204, 23.517], [11.064, 0.081, 22.041], [11.064, 3.957, 23.518], [4.064, 1.514, 23.571], [7.564, 6.764, 23.57], [2.274, 8.954, 19.532], [2.316, 3.918, 21.561], [11.036, 6.314, 18.287], [9.875, 4.649, 17.717], [7.623, 7.626, 16.393], [6.155, 2.447, 17.62], [5.884, -0.128, 18.043], [9.312, 3.919, 21.562], [9.314, 2.663, 23.144], [11.106, 5.054, 19.892], [11.064, 1.516, 23.569], [4.063, 6.763, 23.567], [5.814, 1.192, 21.754], [11.064, 6.767, 23.569], [5.333, 9.625, 13.779], [3.874, 7.736, 19.682], [4.498, 3.711, 15.672], [9.312, 9.168, 21.557], [11.102, 7.766, 19.773], [11.165, -0.144, 19.77], [7.56, -0.226, 19.974], [4.054, -0.167, 19.935], [9.314, 6.443, 21.753], [4.023, 5.063, 19.865], [7.584, 5.026, 19.721], [7.645, 0.921, 18.326], [7.391, 7.802, 19.605], [7.573, 2.449, 19.716], [10.966, 0.982, 18.041], [7.564, 0.078, 22.044], [4.183, 2.564, 19.423], [2.257, 2.139, 17.81], [11.063, 9.207, 23.51], [2.315, 7.914, 23.141], [5.814, 9.165, 21.56], [2.316, 1.195, 21.754], [9.222, 8.752, 19.504], [2.304, 3.537, 19.393], [5.815, 3.916, 21.559], [7.565, 1.514, 23.57], [7.565, 9.205, 23.516], [5.814, 7.911, 23.143], [2.759, -0.44, 17.883], [9.314, 1.195, 21.753], [4.064, 0.078, 22.045], [3.967, 6.322, 18.201], [2.314, 6.444, 21.752], [5.678, 8.93, 19.456], [11.063, 5.329, 22.045], [5.815, 2.663, 23.143], [5.85, 0.686, 14.745], [8.704, 2.746, 12.782], [3.564, 6.138, 16.098], [1.554, 7.987, 14.897], [2.275, 4.898, 17.786], [7.66, 4.7, 16.649], [6.992, 2.713, 15.008], [11.324, -0.173, 16.354], [7.427, 7.588, 12.229], [9.206, -0.39, 18.047], [9.273, 7.14, 18.237], [2.11, 9.18, 16.41], [4.414, 1.009, 16.02], [0.19, 6.596, 13.123], [6.138, 3.74, 16.365], [2.566, 4.341, 15.674], [2.35, 5.581, 13.96], [9.599, 4.584, 15.909], [3.295, 7.295, 14.82], [7.233, 7.657, 13.931], [7.486, 10.092, 15.361], [4.74, 8.601, 12.598], [9.289, 2.124, 17.823], [3.253, 9.281, 11.962]]}, "run_times": ["melt and quench of 2 cells with the learned potential PET-MAD, 64 runs (168 atoms): 2,061 to 5,232 s each on 4 vCPUs (AMD EPYC, Intel Xeon).", "r²SCAN relaxation, 128 runs (168 atoms): 105 to 713 s each on 16 vCPUs (AMD EPYC, Intel Xeon).", "HSE06 single point, 3 runs (168 atoms): 410 to 518 s each on 16 vCPUs (AMD EPYC)."]}